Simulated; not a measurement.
{"series": "Capture at the levels of v_C in 3C-SiC", "what_changes": "the charge", "about": "These values are gathered from the members' own records, and the series may have further members that aren't given here. A pair of members is compared in the methods that have both. The methods disagree on it if two put it in opposite orders, each by more than any stated margin, and it's otherwise too close to tell if one is within that margin. Signs are counted likewise. A percentage is null where the mean size is within the margin. Agreement between methods doesn't show that they're right.", "quantities": [{"quantity": "the level above the valence band, in eV", "methods_and_checks": ["DFT, in supercells of 120 to 224 sites, with the screened hybrid HSE06, r²SCAN with 1/ε∞ of exact exchange (DD-r²SCAN), the middle-range hybrid HISS and plain r²SCAN. Each has its own band edges and its own curves, along the line between the two charges' minima. A small v is a vacancy. HSE06's levels passed their lab check, missing 55 measured ones, mostly in Si, Ge and GaN, by 0.13 eV on average (10% of the gap), while HISS's and r²SCAN's failed it. HSE06's differences within a host missed by 0.14 eV, nearly their own mean size, its only three in oxides were about 0.4 eV too shallow, and no gate oxide or silicon nitride was checked."], "members": [{"member": "(+2/+1)", "HSE06": 1.76, "DD-r²SCAN": 1.85, "HISS": 2.12, "r²SCAN": 1.31}, {"member": "(+1/0)", "note": "Its own record has further notes.", "HSE06": 1.82, "DD-r²SCAN": 2.06, "HISS": 2.18, "r²SCAN": 1.53}], "agreement": {"margin": 0.03, "all methods": {"on_each_member's_sign": {"disagree": 0}, "on_each_pair's_order": {"disagree": 0}}, "DD-r²SCAN against HSE06": {"on_each_member's_sign": {"disagree": 0}, "on_each_pair's_order": {"disagree": 0}, "mean_difference": 0.165, "mean_absolute_difference_as_percent_of_the_mean_size": 9.2, "mean_absolute_difference_in_changes_between_members_as_percent_of_their_mean_size": 250.0}, "HISS against HSE06": {"on_each_member's_sign": {"disagree": 0}, "on_each_pair's_order": {"disagree": 0}, "mean_difference": 0.36, "mean_absolute_difference_as_percent_of_the_mean_size": 20.1, "mean_absolute_difference_in_changes_between_members_as_percent_of_their_mean_size": 0.0}, "r²SCAN against HSE06": {"on_each_member's_sign": {"disagree": 0}, "on_each_pair's_order": {"disagree": 0}, "mean_difference": -0.37, "mean_absolute_difference_as_percent_of_the_mean_size": 20.7, "mean_absolute_difference_in_changes_between_members_as_percent_of_their_mean_size": 266.7}}}, {"quantity": "the mean of the two charges' relaxation energies, in eV", "methods_and_checks": ["DFT, in supercells of 120 to 224 sites, with the screened hybrid HSE06, r²SCAN with 1/ε∞ of exact exchange (DD-r²SCAN), the middle-range hybrid HISS and plain r²SCAN. Each has its own band edges and its own curves, along the line between the two charges' minima. A small v is a vacancy. These missed their lab check: 20 in HSE06, mostly in GaN, were too large by 0.17 eV on average (53% of their mean), as an offset and not a factor, though changes within a host were good to 28%."], "members": [{"member": "(+2/+1)", "note": "HSE06's and r²SCAN's rest on an extended curve.", "HSE06": 0.57, "DD-r²SCAN": 0.58, "HISS": 0.61, "r²SCAN": 0.5}, {"member": "(+1/0)", "note": "Its own record has further notes.", "HSE06": 0.67, "DD-r²SCAN": 0.7, "HISS": 0.76, "r²SCAN": 0.6}], "agreement": {"margin": 0.03, "all methods": {"on_each_member's_sign": {"disagree": 0}, "on_each_pair's_order": {"disagree": 0}}, "DD-r²SCAN against HSE06": {"on_each_member's_sign": {"disagree": 0}, "on_each_pair's_order": {"disagree": 0}, "mean_difference": 0.02, "mean_absolute_difference_as_percent_of_the_mean_size": 3.2, "mean_absolute_difference_in_changes_between_members_as_percent_of_their_mean_size": 20.0}, "HISS against HSE06": {"on_each_member's_sign": {"disagree": 0}, "on_each_pair's_order": {"disagree": 0}, "mean_difference": 0.065, "mean_absolute_difference_as_percent_of_the_mean_size": 10.5, "mean_absolute_difference_in_changes_between_members_as_percent_of_their_mean_size": 50.0}, "r²SCAN against HSE06": {"on_each_member's_sign": {"disagree": 0}, "on_each_pair's_order": {"disagree": 0}, "mean_difference": -0.07, "mean_absolute_difference_as_percent_of_the_mean_size": 11.3, "mean_absolute_difference_in_changes_between_members_as_percent_of_their_mean_size": 0.0}}}, {"quantity": "the classical barrier to capturing an electron, in eV, where the level is in the gap and the curves give one under 2.5", "methods_and_checks": ["DFT, in supercells of 120 to 224 sites, with the screened hybrid HSE06, r²SCAN with 1/ε∞ of exact exchange (DD-r²SCAN), the middle-range hybrid HISS and plain r²SCAN. Each has its own band edges and its own curves, along the line between the two charges' minima. A small v is a vacancy. These missed their lab check: half of 16 in HSE06 were 0.12 to 2.3 eV where the measured activation energy is under 0.09, so a high one doesn't show that the real capture is slow."], "members": [{"member": "(+2/+1)", "note": "HSE06's, DD-r²SCAN's, HISS's and r²SCAN's rest on an extended curve.", "HSE06": 0.0, "DD-r²SCAN": 0.03, "HISS": 0.0, "r²SCAN": 0.0}, {"member": "(+1/0)", "note": "Its own record has further notes.", "HSE06": 0.02, "DD-r²SCAN": 0.01, "HISS": 0.01, "r²SCAN": 0.07}], "agreement": {"margin": 0.03, "all methods": {"on_each_member's_sign": {"agree": 0, "disagree": 0}, "on_each_pair's_order": {"agree": 0, "disagree": 0}}, "DD-r²SCAN against HSE06": {"on_each_member's_sign": {"agree": 0, "disagree": 0}, "on_each_pair's_order": {"agree": 0, "disagree": 0}, "mean_difference": 0.01, "mean_absolute_difference_as_percent_of_the_mean_size": null, "mean_absolute_difference_in_changes_between_members_as_percent_of_their_mean_size": null}, "HISS against HSE06": {"on_each_member's_sign": {"agree": 0, "disagree": 0}, "on_each_pair's_order": {"agree": 0, "disagree": 0}, "mean_difference": -0.005, "mean_absolute_difference_as_percent_of_the_mean_size": null, "mean_absolute_difference_in_changes_between_members_as_percent_of_their_mean_size": null}, "r²SCAN against HSE06": {"on_each_member's_sign": {"agree": 0, "disagree": 0}, "on_each_pair's_order": {"agree": 0, "disagree": 0}, "mean_difference": 0.025, "mean_absolute_difference_as_percent_of_the_mean_size": null, "mean_absolute_difference_in_changes_between_members_as_percent_of_their_mean_size": null}}}, {"quantity": "the classical barrier to capturing a hole, in eV, where the level is in the gap and the curves give one under 2.5", "methods_and_checks": ["DFT, in supercells of 120 to 224 sites, with the screened hybrid HSE06, r²SCAN with 1/ε∞ of exact exchange (DD-r²SCAN), the middle-range hybrid HISS and plain r²SCAN. Each has its own band edges and its own curves, along the line between the two charges' minima. A small v is a vacancy. These missed their lab check: half of 16 in HSE06 were 0.12 to 2.3 eV where the measured activation energy is under 0.09, so a high one doesn't show that the real capture is slow."], "members": [{"member": "(+2/+1)"}, {"member": "(+1/0)", "note": "Its own record has further notes. r²SCAN's rests on an extended curve."}]}]}